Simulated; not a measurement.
{"formula": "La2MgAg4Sn3", "space_group": "P-4m2", "property": "Mössbauer parameters", "of": {"nucleus": "119Sn"}, "method": {"name": "r²SCAN", "program": "dft", "known_error": "In our tests its isomer shifts missed 27 measured ones by 0.12 mm/s on average, and its splittings were typically a quarter off, and too large for tin(II)."}, "notes": ["The parameters are for atoms at rest. Velocities are for the γ ray of 23.87 keV. The splitting has the sign of eQVzz, for the excited level's tabulated quadrupole moment Q of −132 mb (Stone, IAEA, INDC(NDS)-0833, 2021). A site's number counts its element's sites in the structure's order.", "The isomer shift is against CaSnO₃ or SnO₂, from the density at the nucleus by a straight line that is fitted to the measured shifts of 27 sites. How well it ranks similar crystals hasn't been tested.", "Spin–orbit coupling is left out, which can move the gradients at and beside Sn. In our tests it moved some heavy elements' by next to nothing, and Bi's in Bi₂Se₃ by over half."], "values": {"sites": {"Sn1": {"isomer_shift_mm_per_s": 1.74, "quadrupole_splitting_mm_per_s": 0.4, "Vzz_1e21_V_per_m2": -4.79, "asymmetry": 0, "Vzz_axis": "along c"}, "Sn2": {"isomer_shift_mm_per_s": 1.78, "quadrupole_splitting_mm_per_s": -0.46, "Vzz_1e21_V_per_m2": 5.31, "asymmetry": 0.52, "Vzz_axis": "along c (towards a neighbouring Ag)"}}, "mean_isomer_shift_mm_per_s": 1.77}, "structure": {"cell": {"a": 4.533, "c": 11.786}, "sites": [["La", "2g", 0, 0.5, 0.2621], ["Mg", "1a", 0, 0, 0], ["Ag", "1c", 0.5, 0.5, 0.5], ["Ag", "1d", 0, 0, 0.5], ["Ag", "2g", 0, 0.5, 0.8641], ["Sn", "1b", 0.5, 0.5, 0], ["Sn", "2g", 0, 0.5, 0.6381]], "relaxed_in": "r²SCAN", "starting_structure": "a calculated one from the Alexandria database"}, "ground_state": {"method": "r²SCAN", "program": "dft", "energy_above_hull_meV_per_atom": 51, "magnetic_order": "none"}, "notes_on_the_results": {"notes": ["By Löwdin's projections, Sn1's valence shell holds 1.57 s and 3.59 p electrons, of which the p orbital along the axis of Vzz holds 1.18 electrons, and the two across it 1.21 each on average; Sn2's valence shell holds 1.47 s and 3.34 p electrons, of which the p orbital along the axis of Vzz holds 1.09 electrons, and the two across it 1.13 each on average. These counts move charge from anions to cations, so they compare only between sites with like neighbours, and to about 0.03 electron. In our tests an imbalance of under 0.2 electron followed the gradient poorly. In a few test crystals an s electron was worth about +3.6 mm/s of shift, and a p electron −0.4."]}, "run_times": {"this_property": ["r²SCAN single point with electric field gradients, 2 runs (10 atoms): 16 s (768 k-points) and 28 s (1,620 k-points) on 16 vCPUs (AMD EPYC).", "r²SCAN single point (10 atoms, 384 k-points): 56 s on 4 vCPUs (AMD EPYC).", "Together these used 15 vCPU-minutes."]}}